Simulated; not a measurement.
{"series": "Interstitial B at the interface, for amorphous HfO₂ between electrodes, by the electrode", "what_changes": "the electrode", "about": "These values are gathered from the members' own records, and the series may have further members that aren't given here. A pair of members is compared in the methods that have both. The methods disagree on it if two put it in opposite orders, each by more than any stated margin, and it's otherwise too close to tell if one is within that margin. Signs are counted likewise. A percentage is null where the mean size is within the margin. Agreement between methods doesn't show that they're right.", "quantities": [{"quantity": "the formation energy at the electrode's Fermi level, with atoms from their elements, in eV", "methods_and_checks": ["Plane-wave PAW DFT, with waves that fade out about a cutoff of 510 eV and end at 561, a shifted 2×2×1 k-mesh and 0.2 eV of Gaussian smearing, extrapolated to none. The meta-GGA r²SCAN relaxed all the atoms, and so did the screened hybrid HSE06 for a defect that was put over 3.5 Å into the oxide. The other values, with the meta-GGA LAK's and the GGA PBEsol's, are single points on r²SCAN's structures. Each functional's last run had a search for lower electronic states, and a free spin unless a note says otherwise. A hybrid gives the oxide the widest gap of these, and is the least suited to the metal. Against 10 measured barriers for electrons, in stacks with stoichiometric interfaces, HSE06 was 1.34 eV off on average (42% of their size), mostly too low. That failed our check, as it did no better between like cases than predicting no change. Against 8 measured barriers for electrons, in stacks with oxidised interfaces, HSE06 was 0.80 eV off on average (25% of their size), mostly too low. That failed our check, as it did no better between like cases than predicting no change. A defect's shift of the barrier had the measured sign in 9 of 9 cases in HSE06, as a median over sites, though 7 of those medians were under 0.1 eV. No formation energy or size of a shift was checked. The members also differ in their sites' own bonding. Each stack has its own density, of 6 to 11 × 10¹³ defects per cm², and no energy is corrected to a lone defect."], "members": [{"member": "Ru(0001), 1.5 Å from the electrode's outer plane at interface 1", "note": "With a free spin HSE06 makes a false magnet of this electrode (0.26 μB on its average atom), so its values here have no spin. ", "HSE06": -1.35, "LAK": -0.7, "r²SCAN": -1.09, "PBEsol": -1.21}, {"member": "TiN(001) with 5.2 more O per nm², 2.4 Å from the electrode's outer plane at interface 1", "note": "In r²SCAN the bonding also changed over 5 Å from the defect (Hf191–O213), which is particular to this model, and the bands' shifts include that dipole. The barrier's shift is this form's, and not the defect's in general. In r²SCAN another form, in which no atom has left its site, is 0.04 eV higher, and at this cell's density shifts it by −0.44 eV instead of −0.04. In r²SCAN this glass's bands lie about 0.3 eV higher in its middle than near its faces, which a charged defect feels, and which the given edges average out. ", "HSE06": -1.6, "LAK": -0.91, "r²SCAN": -1.56, "PBEsol": -2.04}, {"member": "TiN(001), 1.3 Å from the electrode's outer plane at interface 1", "note": "The barrier's shift is this form's, and not the defect's in general. In r²SCAN another form is 0.06 eV higher, and at this cell's density shifts it by +0.15 eV instead of +0.01. ", "HSE06": 1.72, "LAK": 2.21, "r²SCAN": 1.81, "PBEsol": 1.38}], "agreement": {"margin": 0.05, "all methods": {"on_each_member's_sign": {"agree": 3, "disagree": 0}, "on_each_pair's_order": {"agree": 3, "disagree": 0}}, "LAK against HSE06": {"on_each_member's_sign": {"agree": 3, "disagree": 0}, "on_each_pair's_order": {"agree": 3, "disagree": 0}, "mean_difference": 0.61, "mean_absolute_difference_as_percent_of_the_mean_size": 39.2, "mean_absolute_difference_in_changes_between_members_as_percent_of_their_mean_size": 6.0}, "r²SCAN against HSE06": {"on_each_member's_sign": {"agree": 3, "disagree": 0}, "on_each_pair's_order": {"agree": 3, "disagree": 0}, "mean_difference": 0.13, "mean_absolute_difference_as_percent_of_the_mean_size": 8.4, "mean_absolute_difference_in_changes_between_members_as_percent_of_their_mean_size": 6.6}, "PBEsol against HSE06": {"on_each_member's_sign": {"agree": 3, "disagree": 0}, "on_each_pair's_order": {"agree": 3, "disagree": 0}, "mean_difference": -0.213, "mean_absolute_difference_as_percent_of_the_mean_size": 19.7, "mean_absolute_difference_in_changes_between_members_as_percent_of_their_mean_size": 17.5}}}, {"quantity": "the shift of the electron barrier at the nearer interface, scaled in proportion to 10¹⁴ defects per cm², in eV", "methods_and_checks": ["Plane-wave PAW DFT, with waves that fade out about a cutoff of 510 eV and end at 561, a shifted 2×2×1 k-mesh and 0.2 eV of Gaussian smearing, extrapolated to none. The meta-GGA r²SCAN relaxed all the atoms, and so did the screened hybrid HSE06 for a defect that was put over 3.5 Å into the oxide. The other values, with the meta-GGA LAK's and the GGA PBEsol's, are single points on r²SCAN's structures. Each functional's last run had a search for lower electronic states, and a free spin unless a note says otherwise. A hybrid gives the oxide the widest gap of these, and is the least suited to the metal. Against 10 measured barriers for electrons, in stacks with stoichiometric interfaces, HSE06 was 1.34 eV off on average (42% of their size), mostly too low. That failed our check, as it did no better between like cases than predicting no change. Against 8 measured barriers for electrons, in stacks with oxidised interfaces, HSE06 was 0.80 eV off on average (25% of their size), mostly too low. That failed our check, as it did no better between like cases than predicting no change. A defect's shift of the barrier had the measured sign in 9 of 9 cases in HSE06, as a median over sites, though 7 of those medians were under 0.1 eV. No formation energy or size of a shift was checked. The members also differ in their sites' own bonding. Each stack has its own density, of 6 to 11 × 10¹³ defects per cm², and no energy is corrected to a lone defect."], "members": [{"member": "Ru(0001), 1.5 Å from the electrode's outer plane at interface 1", "note": "With a free spin HSE06 makes a false magnet of this electrode (0.26 μB on its average atom), so its values here have no spin. ", "HSE06": -0.17, "LAK": -0.15, "r²SCAN": -0.16, "PBEsol": -0.15}, {"member": "TiN(001) with 5.2 more O per nm², 2.4 Å from the electrode's outer plane at interface 1", "note": "In r²SCAN the bonding also changed over 5 Å from the defect (Hf191–O213), which is particular to this model, and the bands' shifts include that dipole. The barrier's shift is this form's, and not the defect's in general. In r²SCAN another form, in which no atom has left its site, is 0.04 eV higher, and at this cell's density shifts it by −0.44 eV instead of −0.04. In r²SCAN this glass's bands lie about 0.3 eV higher in its middle than near its faces, which a charged defect feels, and which the given edges average out. ", "HSE06": -0.09, "LAK": -0.05, "r²SCAN": -0.05, "PBEsol": -0.03}, {"member": "TiN(001), 1.3 Å from the electrode's outer plane at interface 1", "note": "The barrier's shift is this form's, and not the defect's in general. In r²SCAN another form is 0.06 eV higher, and at this cell's density shifts it by +0.15 eV instead of +0.01. ", "HSE06": 0.01, "LAK": 0.02, "r²SCAN": 0.01, "PBEsol": 0.01}], "agreement": {"margin": 0.02, "all methods": {"on_each_member's_sign": {"agree": 2, "disagree": 0, "too_close_to_tell": 1}, "on_each_pair's_order": {"agree": 3, "disagree": 0}}, "LAK against HSE06": {"on_each_member's_sign": {"agree": 2, "disagree": 0, "too_close_to_tell": 1}, "on_each_pair's_order": {"agree": 3, "disagree": 0}, "mean_difference": 0.0233, "mean_absolute_difference_as_percent_of_the_mean_size": 25.9, "mean_absolute_difference_in_changes_between_members_as_percent_of_their_mean_size": 16.7}, "r²SCAN against HSE06": {"on_each_member's_sign": {"agree": 2, "disagree": 0, "too_close_to_tell": 1}, "on_each_pair's_order": {"agree": 3, "disagree": 0}, "mean_difference": 0.0167, "mean_absolute_difference_as_percent_of_the_mean_size": 18.5, "mean_absolute_difference_in_changes_between_members_as_percent_of_their_mean_size": 22.2}, "PBEsol against HSE06": {"on_each_member's_sign": {"agree": 2, "disagree": 0, "too_close_to_tell": 1}, "on_each_pair's_order": {"agree": 3, "disagree": 0}, "mean_difference": 0.0267, "mean_absolute_difference_as_percent_of_the_mean_size": 29.6, "mean_absolute_difference_in_changes_between_members_as_percent_of_their_mean_size": 33.3}}}]}